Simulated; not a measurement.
{"property": "segregation of a dopant, solute or vacancy to a planar fault", "host": "Ti", "host_structure": "hcp", "fault": "I2 stacking fault on (0 0 0 1)", "guest": "Li on a site of Ti", "series": ["Guests on sites of Ti at the I2 stacking fault on (0 0 0 1) in hcp Ti"], "definition": "A segregation energy is that of the cell with the guest at a site, less that with it at the reference, 10.5 Å from the fault's middle. A negative one means that the fault binds the guest.", "method": "r²SCAN, with plane waves and PAW, in a fixed periodic cell of 120 sites, in which the faults lie 23 Å apart and the guest 10.2 Å from its images. The learned potential PET-MAD, which knows no charge, relaxed 15 starts, with the guest or its neighbours pushed off each site. r²SCAN relaxed every atom, from each ideal site, keeping each start's symmetry. The plane waves faded out smoothly about a cutoff of 360 eV, with Gaussian smearing of 0.2 eV, and energies are taken to zero width. It was relaxed on 3×3×1 k-points, and its energy is on 6×6×2. The DFT code's search for lower electronic states ran on each final structure, on the coarser mesh, and included magnetic ones. PBEsol and RPBE repeated the main sites as single points on r²SCAN's structures, at 330 and 330 eV. The structures were scaled by 0.989 for PBEsol and 1.011 for RPBE, which brings the pure host to that functional's own volume. There is no spin–orbit coupling, and no vibration or temperature. Neighbours are listed out to 3.51 Å, or to 1.22 times the nearest one's distance if that is more.", "known_errors": "No segregation energy has been checked directly. The changes that they imply in an intrinsic fault's energy missed their check against four measured alloys of Cu and Ag, with 5 to 10% of solute: all fell, as measured, but the median error was 75% (8 mJ/m²), and the three of Cu fell too far. Wider or longer cells, or denser k-meshes, moved the energies of ten substitutional solutes in nonmagnetic elemental metals by 0.005 eV (5%) on average, and at most by 0.02. Larger cells weren't tried in compounds. A search with three times the starts and no symmetry changed one of 13 cases drawn at random, none of them an interstitial, by over 0.01 eV. That was Ni in TiN, by 0.06, which can leave its site in several directions. A metal's expansion is an estimate, corrected by the finer mesh's stress and a guessed stiffness, and can differ by 0.05 Å from its relaxed structure's.", "doubts": ["Some of these results are doubtful; see the notes after them."], "segregation_energy_on_the_site_nearest_the_fault's_middle_eV": {"r2SCAN": -0.15, "PBEsol": -0.087, "RPBE": -0.111}, "agreement": "The methods agree on the sign. They span 0.063, or 54% of their mean size.", "sites": [{"height_ang": -1.17, "segregation_energy_eV": {"r2SCAN": -0.15, "PBEsol": -0.087, "RPBE": -0.111}, "r2SCAN": {"without_the_guest": {"stacking": "cubic", "neighbours_ang": "3 Ti at 2.888, 3 Ti at 2.895, 6 Ti at 2.936"}, "neighbours_ang": "2 Ti at 2.931, 1 Ti at 2.939, 2 Ti at 2.944, 1 Ti at 2.955, 2 Ti at 2.977, 4 Ti at 2.983", "move_off_the_site_ang": 0.01, "moment_muB": 0.01, "segregation_on_the_coarser_mesh_eV": -0.125}}, {"height_ang": -3.51, "segregation_energy_eV": {"r2SCAN": -0.102, "PBEsol": -0.088, "RPBE": -0.078}, "r2SCAN": {"without_the_guest": {"stacking": "hexagonal", "neighbours_ang": "3 Ti at 2.883, 3 Ti at 2.888, 6 Ti at 2.936"}, "neighbours_ang": "3 Ti at 2.883, 3 Ti at 2.899, 6 Ti at 2.958", "move_off_the_site_ang": 0.01, "moment_muB": 0.01, "segregation_on_the_coarser_mesh_eV": -0.083}}, {"height_ang": -5.84, "segregation_energy_eV": {"r2SCAN": 0.004}, "r2SCAN": {"without_the_guest": {"stacking": "hexagonal", "neighbours_ang": "3 Ti at 2.868, 3 Ti at 2.883, 6 Ti at 2.936"}, "neighbours_ang": "3 Ti at 2.878, 3 Ti at 2.884, 6 Ti at 2.946", "move_off_the_site_ang": 0.01, "segregation_on_the_coarser_mesh_eV": 0.001}}, {"height_ang": -8.16, "segregation_energy_eV": {"r2SCAN": 0.012}, "r2SCAN": {"without_the_guest": {"stacking": "hexagonal", "neighbours_ang": "3 Ti at 2.868, 3 Ti at 2.876, 6 Ti at 2.936"}, "neighbours_ang": "5 Ti at 2.874, 1 Ti at 2.877, 6 Ti at 2.943", "move_off_the_site_ang": 0.01, "segregation_on_the_coarser_mesh_eV": 0.013}}, {"height_ang": -10.48, "role": "the reference", "stands_at_eV": 0.0, "r2SCAN": {"without_the_guest": {"stacking": "hexagonal", "neighbours_ang": "3 Ti at 2.871, 3 Ti at 2.876, 6 Ti at 2.936"}, "neighbours_ang": "6 Ti at 2.876, 6 Ti at 2.942", "move_off_the_site_ang": 0.0}}], "change_in_the_fault's_energy_for_each_percent_of_those_sites_mJ_per_m2": {"about": "It's an estimate for dilute guests spread at random, with no segregation. One part sums the energies on the 6 atomic planes of Ti nearest the fault, and is uncertain by about 1.5, from the reference alone. The other is from the fault's own stress, as each per cent changes the lattice by −0.033%, taken as alike along all axes.", "r2SCAN": -10.9, "its_parts": {"from_the_sites": -10.6, "from_the_lattice": -0.3}}, "relaxation_volume_at_the_reference_from_the_cell's_pressure_r2SCAN_ang3": -1.7, "clean_fault_r2SCAN": {"energy_mJ_per_m2": 343, "expansion_along_the_normal_ang": 0.08, "volume_for_each_site_ang3": 17.38}, "perfect_crystal_r2SCAN": {"space_group": "P6_3/mmc (194)", "unstrained_cell_to_which_the_indices_refer": {"a_ang": 2.936, "b_ang": 2.936, "c_ang": 4.639, "alpha": 90.0, "beta": 90.0, "gamma": 120.0}, "bulk_modulus_at_fixed_shape_and_sites_GPa": 117}, "structures_r2SCAN": {"about": "The atoms are those nearest the guest, in Å from it, with z along the fault's normal.", "cell_ang": [[8.808, -5.085, 0.0], [0.0, 10.17, 0.0], [-1.468, -0.848, 23.278]], "at_a_height_of_-1.17_ang": ["Li 0.000 0.000 0.000", "Ti 1.473 -0.851 -2.387", "Ti -0.001 1.701 -2.387", "Ti -1.476 -0.852 -2.394", "Ti 0.007 -1.721 2.388", "Ti -1.488 0.866 2.388", "Ti 1.505 0.869 2.389", "Ti 1.488 -2.579 -0.009", "Ti -1.489 2.578 -0.009", "Ti 1.488 2.585 -0.013", "Ti 2.983 -0.004 -0.013", "Ti -1.485 -2.587 -0.013", "Ti -2.983 0.007 -0.013", "Ti 2.938 1.696 -2.369", "Ti 0.000 -3.396 -2.367", "Ti -2.941 1.698 -2.367", "Ti -2.951 -1.704 2.358", "Ti 2.966 -1.706 2.356", "Ti 0.006 3.421 2.356", "Ti 0.002 0.001 -4.621", "Ti -1.461 -0.844 4.662", "Ti 1.476 -0.841 4.662", "Ti 0.009 1.699 4.662", "Ti -1.458 -4.220 2.337", "Ti -4.383 0.847 2.337", "Ti 1.473 -4.220 2.339", "Ti -2.918 3.386 2.339", "Ti 2.931 -3.389 -2.339", "Ti -1.469 4.233 -2.339", "Ti 4.402 -0.844 -2.341"], "at_the_reference": ["Li 0.000 0.000 0.000", "Ti -1.481 -0.855 -2.312", "Ti 1.480 -0.855 -2.312", "Ti -0.001 1.709 -2.312", "Ti -1.483 -0.856 2.312", "Ti 1.483 -0.856 2.311", "Ti 0.000 1.712 2.311", "Ti 1.504 2.528 -0.006", "Ti 2.942 0.039 -0.006", "Ti -1.437 -2.567 -0.006", "Ti -2.942 0.039 -0.006", "Ti 1.437 -2.568 -0.006", "Ti -1.505 2.529 -0.006", "Ti 2.939 1.697 2.334", "Ti 0.000 -3.394 2.334", "Ti -2.939 1.697 2.334", "Ti 2.940 1.697 -2.339", "Ti 0.000 -3.395 -2.339", "Ti -2.940 1.698 -2.339", "Ti -0.001 0.000 4.549", "Ti 0.000 0.000 -4.562", "Ti -4.397 -0.833 2.318", "Ti -2.920 -3.391 2.318", "Ti 2.919 -3.391 2.318", "Ti -1.478 4.224 2.318", "Ti 4.396 -0.834 -2.322", "Ti 1.476 4.225 -2.322", "Ti 2.920 -3.391 -2.322", "Ti -1.476 4.224 -2.322", "Ti -4.387 -2.533 -0.005"]}, "notes_on_the_results": {"doubts": ["r²SCAN gave the host's atoms moments of up to 0.55 μB, though it isn't a magnet. It tends to overstate metals' magnetism."]}, "run_times": ["r²SCAN relaxation of the perfect crystal, in the DFT code (2 atoms): 17 s on 8 vCPUs (AMD EPYC).", "r²SCAN relaxation of a fault, with single points of it and of the perfect crystal, in the DFT code (10 atoms): 127 s on 16 vCPUs (AMD EPYC).", "a search of a guest's sites and forms on the learned potential PET-MAD (120 atoms): 50 s on 16 vCPUs (AMD EPYC).", "r²SCAN runs of the wide cell without a guest, in the DFT code, 2 runs (120 atoms): 105 to 194 s each on 16 vCPUs (AMD EPYC, Intel Xeon 6975P-C).", "r²SCAN relaxation and single point of a guest at one site, in the DFT code, 5 runs (120 atoms): 48 to 294 s each on one H100.", "PBEsol search for the perfect crystal's volume, in the DFT code (2 atoms): 5 s on 8 vCPUs (AMD EPYC).", "PBEsol single points on r²SCAN's structures, in the DFT code, 3 runs (120 atoms): 524 to 952 s each on 16 vCPUs (AMD EPYC 9755, Intel Xeon 6975P-C).", "RPBE search for the perfect crystal's volume, in the DFT code (2 atoms): 7 s on 8 vCPUs (AMD EPYC).", "RPBE single points on r²SCAN's structures, in the DFT code, 3 runs (120 atoms): 611 to 1,021 s each on 16 vCPUs (AMD EPYC 9755)."]}